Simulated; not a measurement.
{"formula": "CaHfSiO5", "space_group": "C2/c", "property": "Seebeck coefficient against doping and temperature", "of": {"carriers": "holes"}, "method": {"name": "Boltzmann equation at a constant relaxation time, on r²SCAN's bands with spin–orbit coupling", "program": "The DFT code and BoltzTraP2 26.3.1", "known_error": "In our only tests with gaps over 1 eV in r²SCAN, on three oxides and TiCoSb, whose gaps reach 2.2 eV, it fell short of all 14 measured coefficients, typically by a third."}, "notes": ["BoltzTraP2 interpolated the bands from 496 k-points that symmetry leaves distinct, and misses further points near the edges by about 2 meV.", "Each mass is that of one parabolic band with as many holes and the same conductivity or Seebeck coefficient.", "While one sign of carrier conducts, the coefficient depends on how the relaxation time changes with energy, and not on its length. The second set of values has scattering in proportion to the density of states, which in doped crystals missed measurements by more, nearly always falling short, and sometimes had the wrong sign.", "Doping only moves the Fermi level in the static crystal's bands, which is crude at 10²¹ per cm³. Phonon drag and polarons are left out, and whether the crystal can be so doped or so heated isn't calculated.", "The remaining notes are on the crystal's structure and ground state.", "The gap in r²SCAN is typically 20 to 30% too narrow, by our tests."], "caution": "Some of these results are doubtful; see the notes after them.", "values": {"net_doping_per_cm3": [1e+18, 1e+19, 1e+20, 1e+21], "seebeck_coefficient_microvolt_per_K": {"300 K": [726, 528, 328, 120], "600 K": [768, 570, 371, 170], "900 K": [804, 606, 407, 210]}, "seebeck_coefficient_with_scattering_by_density_of_states_microvolt_per_K": {"300 K": [736, 538, 339, 124], "600 K": [755, 556, 357, 149], "900 K": [779, 581, 382, 179]}, "seebeck_coefficient_by_axis_microvolt_per_K": {"best conducting": {"300 K": [725, 527, 327, 117], "600 K": [760, 562, 363, 160], "900 K": [791, 593, 394, 194]}, "second": {"300 K": [778, 580, 520, 353], "600 K": [958, 760, 560, 348], "900 K": [941, 743, 544, 338]}, "third": {"300 K": [910, 713, 386, 229], "600 K": [909, 711, 513, 315], "900 K": [941, 743, 545, 344]}}, "conductivity_over_relaxation_time_1e18_per_ohm_m_s": {"300 K": [0.018, 0.18, 1.8, 17], "600 K": [0.013, 0.13, 1.3, 12], "900 K": [0.0094, 0.094, 0.93, 8.5]}, "conductivity_over_relaxation_time_by_axis_1e18_per_ohm_m_s": {"best conducting": {"300 K": [0.054, 0.54, 5.4, 49], "600 K": [0.038, 0.38, 3.8, 34], "900 K": [0.026, 0.26, 2.6, 23]}, "second": {"300 K": [0.00029, 0.0029, 0.029, 0.41], "600 K": [0.0012, 0.012, 0.12, 1.4], "900 K": [0.0018, 0.018, 0.18, 1.9]}, "third": {"300 K": [0.00029, 0.0029, 0.029, 0.31], "600 K": [0.00052, 0.0052, 0.052, 0.59], "900 K": [0.00071, 0.0071, 0.071, 0.76]}}, "fermi_level_below_the_valence_band_top_eV": {"300 K": [-0.17, -0.11, -0.05, 0.03], "600 K": [-0.38, -0.26, -0.14, -0.01], "900 K": [-0.62, -0.44, -0.26, -0.07]}, "conductivity_mass_in_electron_masses": {"300 K": [1.5, 1.5, 1.6, 1.7], "600 K": [2.1, 2.1, 2.1, 2.4], "900 K": [3.0, 3.0, 3.0, 3.3]}, "seebeck_mass_in_electron_masses": {"300 K": [6.1, 6.1, 5.9, 4.5], "600 K": [4.2, 4.2, 4.1, 3.7], "900 K": [3.7, 3.7, 3.7, 3.5]}, "highest_power_factor_over_relaxation_time_1e10_W_per_m_K2_s": {"300 K": 30, "600 K": 35, "900 K": 37}, "doping_at_that_power_factor_per_cm3": {"300 K": 5e+20, "600 K": 8e+20, "900 K": 1e+21}, "seebeck_coefficient_at_that_power_factor_microvolt_per_K": {"300 K": 192, "600 K": 194, "900 K": 210}, "gap_of_these_bands_eV": 5.56}, "structure": {"cell": {"a": 6.738, "b": 8.904, "c": 7.367, "beta": 113.47}, "sites": [["Ca", "4e", 0, 0.3342, 0.25], ["Hf", "4a", 0, 0, 0], ["Si", "4e", 0, 0.6795, 0.25], ["O", "4e", 0, 0.0867, 0.25], ["O", "8f", 0.1064, 0.2141, 0.6302], ["O", "8f", 0.1753, 0.4345, 0.907]], "relaxed_in": "r²SCAN", "starting_structure": "a calculated one from the Alexandria database"}, "ground_state": {"method": "r²SCAN", "program": "dft", "energy_above_hull_meV_per_atom": 7, "magnetic_order": "none"}, "notes_on_the_results": {"notes": ["The bands have a gap of 5.56 eV, against a gap of 5.59 eV without spin–orbit coupling.", "Within 0.3 eV of their top, the valence bands have maxima at the zone-boundary point k = (0, 1, 0) (one valley) and at a point near k = (0.31, 0, −0.1) (2 valleys, 0.12 eV lower). Here k is in the reciprocal axes of the conventional cell. Valleys with a barrier of under 15 meV between them count as one.", "The values without an axis are for grains of all orientations side by side. In so low a symmetry the axes are the conductivity's principal ones, which are found anew at each doping and temperature. It can conduct under 5% as well along the second and along the third as it does at best, so the coefficient there is of little use.", "The highest power factor is sought among the dopings of 10¹⁷ to 10²¹ per cm³ that give the coefficient the carriers' own sign, and leave the Fermi level within 0.5 eV of the gap. At 900 K it is still rising at one of those limits."]}, "run_times": {"this_property": ["r²SCAN+SOC single point with band energies, 3 runs (16 atoms, 48 k-points): from 30 s (bands at 72 k-points) to 81 s (bands at 262 k-points) on 16 vCPUs (AMD EPYC), summing to 2.7 min.", "BoltzTraP2, band interpolation and Boltzmann transport (16 atoms, 15 bands, 496 irreducible k-points): 10 s on 4 vCPUs (AMD EPYC).", "BoltzTraP2, band interpolation and search for valleys (16 atoms, 15 bands, 496 irreducible k-points): 5 s on 4 vCPUs (AMD EPYC).", "Together these used 44 vCPU-minutes."]}}